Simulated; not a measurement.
{"formula": "VNiGe", "space_group": "Pnma", "property": "magnetic ordering temperature, exchange couplings and magnons", "method": {"name": "r²SCAN linear response, with a classical Monte Carlo", "program": "The DFT code and UppASD 6.0.2"}, "notes": ["The spins are turned slightly, with all the electrons free to relax, and the energy is mapped on E = −Σ J e·e over pairs of unit vectors, so a positive J favours parallel spins.", "The Curie–Weiss temperature is much rougher than an ordering temperature, and can have the wrong sign where couplings compete.", "A coupling's neighbours are the number of such pairs that an atom of its first site has, on average.", "The remaining notes are on the crystal's structure and ground state.", "r²SCAN can give a metal moments that are too large, or that the real one lacks, and can choose the wrong order.", "r²SCAN's large moments on V made several metals' volumes over 5% too large in our tests."], "caution": "Some of these results are doubtful; see the notes after them.", "structure": {"cell": {"a": 5.991, "b": 3.771, "c": 6.994}, "sites": [["V", "4c", 0.0259, 0.25, 0.1859], ["Ni", "4c", 0.1452, 0.25, 0.5587], ["Ge", "4c", 0.2586, 0.25, 0.8778]], "relaxed_in": "r²SCAN", "starting_structure": "a calculated one from the Materials Project"}, "values": {"neel_temperature_K": 449, "mean_field_temperature_K": 698, "curie_weiss_temperature_K": -949, "model_keeps_the_order": true, "magnon_bandwidth_meV": 205, "fastest_magnon_speed_km_per_s": 69, "slowest_magnon_speed_km_per_s": 56, "mean_spins_with_what_they_induce_μB": {"V": 1.88}, "chief_couplings": [{"pair": "V–V", "distance_Å": 3.13, "neighbours": 2, "spins": "opposed", "J_meV": -39.5}, {"pair": "V–V", "distance_Å": 3.23, "neighbours": 2, "spins": "opposed", "J_meV": -54.6}, {"pair": "V–V", "distance_Å": 3.77, "neighbours": 2, "spins": "parallel", "J_meV": -4.8}, {"pair": "V–V", "distance_Å": 4.79, "neighbours": 4, "spins": "parallel", "J_meV": -7.6}, {"pair": "V–V", "distance_Å": 4.79, "neighbours": 2, "spins": "opposed", "J_meV": 0.0}, {"pair": "V–V", "distance_Å": 4.9, "neighbours": 4, "spins": "opposed", "J_meV": -3.4}, {"pair": "V–V", "distance_Å": 6.99, "neighbours": 2, "spins": "parallel", "J_meV": 4.5}, {"pair": "V–V", "distance_Å": 7.08, "neighbours": 2, "spins": "opposed", "J_meV": -4.2}, {"pair": "V–V", "distance_Å": 7.08, "neighbours": 4, "spins": "parallel", "J_meV": 3.6}]}, "ground_state": {"method": "r²SCAN", "program": "dft", "energy_above_hull_meV_per_atom": 0, "magnetic_order": "antiferromagnetic"}, "notes_on_the_results": {"notes": ["In this calculation it is a metal.", "All of one atom's couplings add up to: V +181 meV. In such a sum each counts as positive where it favours this order. The model fades them out between 12 and 24 Å, and each sum is of the faded ones, though the chief couplings are given whole. In the model, parallel spins lie 213 meV per spin above this order, with the structure held.", "In the model this order is stable against every small turn, so no spiral, canting or other order lies lower.", "Couplings that oppose this order cancel 32% of those that favour it. The Monte Carlo's figure is sensitive to errors in that share.", "The magnons are from linear spin-wave theory without anisotropy. The higher magnons would be broadened by the electrons' spin flips.", "The response is on a k-mesh of 686 points, with a smearing of 0.1 eV.", "A metal's distant couplings converge slowly. In our test on 142 metals of up to 16 atoms, by the force theorem, a k-mesh 1.5 times as fine, with the couplings faded out by 36 Å, changed the mean-field temperature by a median 1%. It changed those stiffnesses and magnon speeds that we would give as values by a median 3%, and one in ten by over 14%, and it reversed the order's stability against small turns in 9 of the metals."]}, "run_times": {"this_property": ["r²SCAN single point (12 atoms, 90 k-points, spin-polarised, light settings): 18 s on 4 vCPUs (AMD EPYC).", "r²SCAN single point with exchange couplings (12 atoms, 686 k-points, spin-polarised): 9.1 min on 16 vCPUs (Intel Xeon).", "UppASD, classical Heisenberg Monte Carlo temperature scan with the model's ground state and spin waves (4 spins and 2,936 couplings per cell, supercells of some thousands of spins): 4.2 min on 4 vCPUs (AMD EPYC).", "Together these used 2.7 vCPU-hours."]}}